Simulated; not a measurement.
{"formula": "Rb2SrUSe4", "space_group": "P2/m", "property": "refractive index and optical absorption", "method": {"name": "r²SCAN+rVV10 by independent particles, moved to HSE06's gap, without excitons, local fields, phonons or spin–orbit coupling", "program": "dft", "known_error": "We have no test on magnets, and in our tests on 54 other crystals with direct gaps over 1.2 eV, it missed the refractive index measured below the gap by 3% on average."}, "notes": ["Spin–orbit coupling, which is left out, splits a partly filled f shell, and may change the gap and this spectrum markedly.", "The onsets share the error of HSE06's gap. We have no test on such magnets, and in our tests on four magnetic dioxides of actinides HSE06 missed the measured gap by 0.3 eV on average.", "Coordinates of k are in the reciprocal axes of the conventional cell.", "The remaining notes are on the crystal's structure and ground state.", "A partly filled 5f shell has several states in r²SCAN, and a calculation can end in one that is up to 0.1 eV per atom above the lowest, with another gap and another ranking of the magnetic orders.", "The ground state's moments on uranium are the spins alone, without the orbital moments that spin–orbit coupling brings. The real moments on uranium, and their order, may be quite different, or they may vanish.", "r²SCAN puts the filled 5f levels of uranium too high and the empty ones too low, so the real gap may be much wider than r²SCAN's.", "r²SCAN+rVV10 can choose the wrong magnetic order, or give one to a crystal that really has none."], "caution": "Some of these results are doubtful; see the notes after them.", "values": {"refractive_index_at_long_wavelengths": 2.1, "electronic_permittivity": 4.39, "refractive_index_at_589_nm": 2.19, "refractive_index_at_589_nm_by_polarisation": {"at 42° from c": 2.08, "at 24° from a": 2.22, "along b": 2.26}, "birefringence_at_long_wavelengths": 0.127, "birefringence_at_589_nm": 0.181, "abbe_number": null, "onset_of_direct_absorption_at_1_per_μm_eV": 2.78, "onset_above_band_gap_eV": 0.52, "onset_of_direct_absorption_at_10_per_μm_eV": 3.36, "direct_absorption_at_589_nm_per_μm": 0, "efficiency_of_an_ideal_solar_cell_0.5_μm_thick_by_direct_absorption_percent": 5.4}, "structure": {"cell": {"a": 7.584, "b": 4.382, "c": 8.243, "beta": 107.61}, "sites": [["Rb", "1a", 0, 0, 0], ["Rb", "1e", 0.5, 0.5, 0], ["Sr", "1f", 0, 0.5, 0.5], ["U", "1g", 0.5, 0, 0.5], ["Se", "2m", 0.2611, 0, 0.7023], ["Se", "2n", 0.2851, 0.5, 0.3007]], "relaxed_in": "r²SCAN+rVV10", "starting_structure": "a calculated one from the Alexandria database"}, "ground_state": {"method": "r²SCAN+rVV10", "program": "dft", "energy_above_hull_meV_per_atom": 0, "magnetic_order": "ferromagnetic", "kind_of_order_is_decided_in_this_method": false}, "notes_on_the_results": {"notes": ["Every transition is moved up by 1.78 eV, which makes the least direct gap 2.56 eV, as in HSE06. The band gap in HSE06 is 2.26 eV, and without phonons nothing is absorbed between the two.", "The transition across r²SCAN+rVV10's least direct gap, at the zone-boundary point k = (0.5, 0, −0.5), is forbidden or nearly so: its Kane energy 2|p|²/m is under 0.01 eV. The first transition at that point whose mean Kane energy is 1 eV or more lies 2.84 eV higher.", "Some polarisation reaches 1 per μm at 2.76 eV, and at 2.98 eV all of them do, a spread of 0.23 eV. The first polarisation lies along b and the last at 31° from c, 90° apart. In between, the strongest absorption falls back to 1.2 per μm, at 2.90 eV.", "Up to 10 eV, the mean ε₂, smoothed by 0.1 eV, has peaks of 1.4 at 3.4 eV, 5.0 at 6.2 eV and 5.8 at 9.1 eV.", "The mean index rises by 0.0925 from 656 to 486 nm, for an Abbe number of 12.9, which doesn't count, since the crystal absorbs at or near those wavelengths.", "Sunlight (AM1.5G) offers 9.6 mA/cm² above the band gap of 2.26 eV, of which a film 500 nm thick on a mirror, with no reflection at its front, absorbs 3.1 by direct transitions. With only the radiative loss of a perfect absorber with that gap, a film's efficiency would be 5.4%. With so indirect a gap a real film also absorbs with a phonon's help, as silicon does, and could be far more efficient. That is as uncertain as the absorption near the edge.", "The shift exceeds the gap that it corrects, so the strength of the absorption near the edge is uncertain. Where that absorption is strong, the index is uncertain too, even at long wavelengths. In a magnet one shift for all transitions is crude, and those within an ion's own shell, which colour many such crystals, are missing. With uranium, spin–orbit coupling could lower the edge by anything from almost nothing to about 1.2 eV, and no value from this spectrum is corrected for that. If p, d or f levels of uranium form a band edge, spin–orbit coupling mixes them, which can brighten a weak or forbidden transition, though not one that parity forbids, and can shrink the spread between polarisations. r²SCAN+rVV10 misplaces the f levels of uranium, so the transitions from or to them are unreliable.", "The remaining notes are on the crystal's structure and ground state.", "The magnetic order is undecided, since the lowest states are too close to rank with confidence."]}, "run_times": {"this_property": ["HSE06 single point with band energies, 2 runs (8 atoms, 45 k-points, bands at 11 k-points, spin-polarised): 9.8 to 12 min each on 16 vCPUs (Intel Xeon).", "PBEsol+U single point, 2 runs (8 atoms, 12 k-points, spin-polarised): 14 s to 1.9 min each on 4 vCPUs (Intel Xeon).", "PBEsol+U search for the lowest filling of the orbitals (8 atoms, 12 k-points, spin-polarised, light settings): 3.6 min on 4 vCPUs (Intel Xeon).", "r²SCAN+rVV10 single point with independent-particle optics, 2 runs (8 atoms, 160 k-points, spin-polarised): 4.2 min (1 k-point for the optics, 31 empty bands) and 5.6 min (63 empty bands, k·p interpolation between the k-points) on 16 vCPUs.", "Together these used 8.7 vCPU-hours."]}}